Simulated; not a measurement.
{"formula": "Cu2CdGeTeSe3", "space_group": "Cm", "property": "point defect", "of": {"defect": "Cd vacancy"}, "method": {"name": "DD-RSH-CAM supercell at one k-point, with the atoms held where r²SCAN+rVV10 left them after a search in PBEsol, and corrected for its size", "program": "VASP 6.6.1, with our DFT code for the band gap and the permittivities, and pydefect 0.10.1 for the correction"}, "notes": ["Those differ slightly, which adds to the error of any difference between the runs, and can by itself fail a check.", "At a charge of 0 or above, the vacancy's holes can bond the anions around it in many ways. So further starting structures brought those anions together, or moved one towards the empty site. The most promising new structures, if any, were also relaxed in r²SCAN+rVV10, and count where it finds them clearly lower. A still lower one isn't ruled out.", "The remaining notes are on the crystal's structure and ground state.", "The ground state's two gaps alone don't show whether spin–orbit coupling has inverted the bands.", "r²SCAN+rVV10 puts Cu's and Ag's filled d levels too high, so such a compound's gap is typically 0.6 to 1.1 eV too narrow, and can close."], "caution": "Some of these results are doubtful; see the notes after them.", "values": {"host_band_gap_eV": 1.06, "stable_charges": [0, -1, -2], "further_charges_may_be_stable": true, "transition_levels": [{"charges": "0/-1", "above_valence_band_eV": null, "below_conduction_band_eV": null}, {"charges": "-1/-2", "above_valence_band_eV": null, "below_conduction_band_eV": null}]}, "structure": {"cell": {"a": 8.29, "b": 8.259, "c": 6.937, "beta": 125.91}, "sites": [["Cu", "4b", 0, 0.2365, 0], ["Cd", "2a", 0.4921, 0, 0.4749], ["Ge", "2a", 0.978, 0, 0.4824], ["Te", "2a", 0.3632, 0, 0.7678], ["Se", "2a", 0.8868, 0, 0.7536], ["Se", "4b", 0.3545, 0.2704, 0.2157]], "relaxed_in": "r²SCAN+rVV10", "starting_structure": "a calculated one from the Open Quantum Materials Database"}, "ground_state": {"method": "r²SCAN+rVV10", "program": "our DFT code", "energy_above_hull_meV_per_atom": 17, "magnetic_order": "none"}, "notes_on_the_results": {"notes": ["Charges from +2 to −2 were calculated, in a supercell of 48 atoms whose images lie 10.8 Å apart. There, at one mean-value k-point, away from Γ, VASP relaxed 15 defect structures with PBEsol, and then, with r²SCAN+rVV10, the best at each charge that the defect held. A relaxation stops, often at its first step in the second functional, once it is predicted to gain under 4 meV more in the first or 8 meV in the second, and that gain is counted. One that runs out of steps may have up to 50 meV left. The size correction (after Kumagai and Oba) uses a static permittivity of 12.7 to 13.5 by axis, from our DFT code's perturbation theory with r²SCAN. That functional gives this crystal a direct gap of only 0.16 eV, so the permittivity is a rough one, from a coarse k-mesh that avoids the points of high symmetry.", "VASP then ran DD-RSH-CAM on two of the defect's structures and on the perfect cell, with the atoms held. Those are the states that were stable in r²SCAN or might become so, and the hybrid hasn't tested any other charge. The valence-band top is the perfect cell's highest level, moved by r²SCAN's step from its k-point to the true top, and the gap of 1.1 eV is DD-RSH-CAM's by our DFT code. These values leave out spin–orbit coupling, which narrows the ground state's gap by 0.07 eV. DD-RSH-CAM's share of exact exchange falls from 100% at short range to 8% at long range, which is the inverse of the crystal's electronic permittivity, and is half way between at 0.4 Å. In our tests DD-RSH-CAM gives Cu₂O its measured gap, but makes those of CuCl, CuBr and CuI 0.5 to 0.8 eV too wide.", "A carrier is widely spread in the hybrid. In so small a cell its exchange with itself and the size correction then make its level too deep, so that isn't settled. In our tests such acceptors came out 0.15 to 0.35 eV deeper than measured.", "As the Fermi level rises through the gap, the defect's charge goes from 0 to −1, then −2. (0/−1) isn't settled: at a charge of 0, a further hole may well be held like the one before it, but this method can't show by how much. (−1/−2) isn't settled, and came out 0.48 eV above the valence-band top and 0.58 eV below the conduction-band bottom. It isn't known whether the defect can turn positive.", "Counting from the valence-band top, the study from r²SCAN+rVV10's energies, in HSE06's gap of 0.8 eV, has (0/−1) shallow, about 0.041 eV from the valence-band top by a hydrogen-like model; (−1/−2) shallow, about 0.16 eV from the valence-band top by a hydrogen-like model.", "At a charge of −2, its 3 nearest Se (at first 2.66 Å away) move about 0.2 Å inwards, and its nearest Te (at first 2.80 Å away) moves about 0.4 Å inwards. At a charge of −1, with one unpaired electron and 33% of the atoms' spin on one Te, three Se and one Cu, its 3 nearest Se (at first 2.66 Å away) move about 0.2 Å inwards, and its nearest Te (at first 2.80 Å away) moves about 0.4 Å inwards.", "At a charge of −1 a carrier has a wide orbital, which in so small a cell gains up to 0.14 eV too much by exchange with itself, so it may be bound that much less."], "on_the_method": {"known_error": "This sort of defect wasn't checked systematically, but donors' levels deeper than 0.1 eV were 0.4 eV from measured ones on average, and anion vacancies' 0.2 eV."}}, "run_times": {"this_property": ["Our DFT code, r²SCAN DFPT permittivity and Born charges with their ground state (8 atoms, 200 k-points, 847-point k-mesh for the density and further k-points of its own for the field's response): 3.9 min on 16 vCPUs (AMD EPYC).", "Our DFT code, RPA@r²SCAN dielectric matrix at one q-point with its ground state (8 atoms, 4 k-points, 802 empty bands, 150 eV screening cutoff): 40 s on 16 vCPUs (AMD EPYC).", "Our DFT code, DD-RSH-CAM single point (8 atoms, 75 k-points): 2.6 min on 16 vCPUs (AMD EPYC).", "Our DFT code, DD-RSH-CAM's screened stand-in single point with band energies (8 atoms, 75 k-points, bands at 3 k-points): 2.3 min on 16 vCPUs (AMD EPYC).", "Our DFT code, r²SCAN single point, 2 runs (8 atoms): 12 s (60 k-points) and 26 s (200 k-points) on 4 vCPUs (AMD EPYC).", "Our DFT code, r²SCAN single point with band energies (8 atoms, 128 k-points, bands at 172 k-points): 19 s on 16 vCPUs (AMD EPYC).", "Our DFT code, r²SCAN single point with band energies (8 atoms, 128 k-points, bands at 15 k-points): 20 s on 4 vCPUs (AMD EPYC).", "Our DFT code, HSE06 single point with band energies, 2 runs (8 atoms, 75 k-points): 2.6 min (bands at 5 k-points) and 2.8 min (bands at 3 k-points) on 16 vCPUs (AMD EPYC).", "Our DFT code, HSE06 single point (8 atoms, 75 k-points): 73 s on 16 vCPUs (AMD EPYC).", "Our DFT code, r²SCAN single point with band energies (8 atoms, 100 k-points, bands at 4 k-points): 16 s on 4 vCPUs (AMD EPYC).", "Our DFT code, r²SCAN DFPT permittivity and Born charges with their ground state (8 atoms, 45 k-points): 3.2 min on 16 vCPUs (AMD EPYC).", "Our DFT code, r²SCAN DFPT Γ-point phonons with their ground state (8 atoms, 45 k-points): 16 min on 16 vCPUs (AMD EPYC).", "pydefect, finite-size charge corrections, 9 runs: 2 to 3 s each on 4 vCPUs (AMD EPYC), summing to 20 s.", "Its runs, timed or not, include those on the perfect crystal, and the semilocal search for the defect's structures."]}}